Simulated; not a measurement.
{"formula": "FeCO3", "space_group": "C2/c", "property": "dielectric response", "method": {"name": "r²SCAN+U (U = 2.5 eV on Fe) finite displacements for the vibrations and the Born charges, by forces and Berry phases, and HSE06 perturbation theory for the electronic permittivity, at 0 K, in its magnetic order and averaged over that order's domains", "program": "dft", "known_error": "In our tests of this method on magnetic insulators in which HSE06 gave a value, most of them with a U, the electronic permittivity was typically 5% from the measured one (12 crystals, whose mean errors reached 10%), and the static one typically 7% (15, many measured at room temperature, whose mean errors reached 21%)."}, "notes": ["Perturbation theory here doesn't take r²SCAN with spin, so the electronic permittivity is HSE06's, on the same structure.", "The indices and the reflectance, at normal incidence, hold well below the gap and above the vibrations, and the polarisability is by Clausius and Mossotti's relation. A single permittivity is a mean over directions, and the single index and the reflectance follow from the mean electronic permittivity. The principal indices are listed lowest first, and the birefringence is their spread.", "Tensors have x along a and y in the plane of a and b, and a Born tensor is that of the atom at its site's listed position, with a row for each direction of the field. An element's sites are numbered in the structure's order.", "The listed frequencies are harmonic, at Γ and transverse, with each degenerate set given once. Stability away from Γ wasn't calculated.", "The remaining notes are on the crystal's structure and ground state.", "In our tests on oxides, the gap in r²SCAN with a U missed measured ones by 0.5 eV on average, and was about as often too wide as too narrow.", "r²SCAN+U can choose the wrong magnetic order, or give one to a crystal that really has none.", "With a U, an order of the d orbitals can distort a crystal far more than it really does."], "structure": {"cell": {"a": 8.058, "b": 4.747, "c": 5.788, "beta": 117.78}, "sites": [["Fe", "4c", 0.25, 0.25, 0], ["C", "4e", 0, 0.2476, 0.25], ["O", "4e", 0, 0.9765, 0.25], ["O", "8f", 0.1376, 0.3827, 0.2484]], "relaxed_in": "r²SCAN+U (U = 2.5 eV on Fe)", "starting_structure": "a measured one from the Crystallography Open Database"}, "values": {"static_permittivity": 7.65, "electronic_permittivity": 3.19, "ionic_permittivity": 4.45, "refractive_index": 1.79, "principal_refractive_indices": [1.634, 1.851, 1.866], "birefringence": 0.232, "reflectance_below_the_gap": 0.08, "electronic_polarisability_Å3_per_formula_unit": 4.94, "static_permittivity_tensor": [[8.63, 0, -0.15], [0, 8.03, 0], [-0.15, 0, 6.29]], "electronic_permittivity_tensor": [[3.48, 0, 0], [0, 3.43, 0], [0, 0, 2.67]], "born_charges_e": [{"site": "Fe", "mean": 2.44, "tensor": [[2.57, -0.19, -0.08], [0.28, 2.42, 0.08], [-0.06, 0.09, 2.33]]}, {"site": "C", "mean": 2.41, "tensor": [[3.46, 0, 0.01], [0, 3.39, 0], [-0.04, 0, 0.37]]}, {"site": "O1", "mean": -1.62, "tensor": [[-1.31, 0, -0.29], [0, -2.65, 0], [-0.22, 0, -0.89]]}, {"site": "O2", "mean": -1.61, "tensor": [[-2.36, -0.62, 0.18], [-0.61, -1.58, -0.25], [0.16, -0.18, -0.91]]}], "infrared_active_frequencies_cm-1": [179, 183, 187, 209, 216, 248, 305, 315, 358, 731, 735, 847, 1093, 1401, 1409], "permittivity_that_each_adds": [0.17, 0.73, 0.53, 0.43, 0.37, 0.13, 0.59, 0.61, 0.29, 0.01, 0.01, 0.04, 0.0, 0.27, 0.28], "other_optical_frequencies_cm-1": [130, 196, 270, 276, 278, 397, 703, 712, 854, 1092, 1343, 1385], "highest_polar_longitudinal_frequency_cm-1": 1577}, "measured": ["Measured on FeCO3 (siderite, R-3c): refractive index 1.79 (at 589 nm, mean of principal indices).", "Measured on FeCO3 (siderite, R-3c): size of the birefringence 0.234 (at 589 nm).", "Measured on FeCO3 (siderite, R-3c): size of the birefringence 0.24 (at 589 nm).", "Measured on FeCO3 (siderite, R-3c): static permittivity 6.78 (natural mineral).", "Measured on FeCO3 (siderite, R-3c): static permittivity 6.78 (average value, mineral powder)."], "ground_state": {"method": "r²SCAN+U", "program": "dft", "energy_above_hull_meV_per_atom": 0, "magnetic_order": "antiferromagnetic"}, "notes_on_the_results": {"notes": ["Of the 4.45 that the ions add to the mean permittivity, 0.73 comes from the vibration at 183 cm⁻¹ (kinetic energy 51% O and 44% Fe), 0.61 from that at 315 cm⁻¹ (66% O and 29% Fe) and 0.59 from that at 305 cm⁻¹ (59% O and 35% Fe). The lowest vibration that adds 0.1 or more is at 179 cm⁻¹ (53% Fe and 46% O), and adds 0.17. The polar vibrations' mean frequency, weighted by what each adds and taken over inverse squares, is 241 cm⁻¹.", "The lowest optical vibration's kinetic energy is 86% O and 14% C, and the highest one's 74% C and 26% O.", "The structure's symmetry forbids piezoelectricity.", "For comparison, the crystal was relaxed again and calculated wholly in PBEsol, with a U of 3.5 eV on Fe. Its volume there is 0.9% smaller. That gives a mean electronic permittivity of 3.62 and a static one of 8.42, with the lowest vibration at 155 cm⁻¹. That relaxation, and any run in PBEsol with phonons or Berry phases, count in this record's times, but not in its values.", "The remaining notes are on the crystal's structure and ground state.", "The crystal's relaxation began in space group R-3c with 10 atoms in the primitive cell, and didn't keep that symmetry."]}, "run_times": {"this_property": ["r²SCAN+U finite-difference Γ-point phonons with their ground state (10 atoms, 100 k-points, spin-polarised): 10 min on 16 vCPUs (AMD EPYC).", "r²SCAN+U single point with Berry-phase polarisation, 31 runs (10 atoms, 100 k-points, spin-polarised): 48 s to 1.7 min each on 4 vCPUs (AMD EPYC), summing to 43 min.", "HSE06 single point (10 atoms, 3×3×3 k-mesh, spin-polarised): 4.4 min on 16 vCPUs (AMD EPYC).", "HSE06 DFPT permittivity and Born charges with their ground state (10 atoms, 3×3×3 k-mesh, 4×4×4 k-mesh for the field's response in a reduced basis, 6×6×6 k-mesh for the sum of the electric susceptibility, 18-point k-mesh for the exact exchange in that response, spin-polarised): 28 min on 16 vCPUs (AMD EPYC).", "PBEsol+U single point, 4 runs (10 atoms, spin-polarised): from 6 s (60 k-points, light settings) to 25 s (100 k-points) on 4 vCPUs (AMD EPYC), summing to 47 s.", "PBEsol+U search for the lowest filling of the orbitals, 2 runs (10 atoms, 3×3×3 k-mesh, spin-polarised, light settings): 6 to 44 s each on 4 vCPUs (AMD EPYC).", "PBEsol+U relaxation, 2 runs (10 atoms, spin-polarised): 15 s (100 k-points, 8 steps) and 20 s (432 k-points, 2 steps) on 16 vCPUs (AMD EPYC).", "PBEsol+U single point with band energies, 3 runs (10 atoms, 432 k-points, spin-polarised): from 9 s (bands at 15 k-points) to 17 s (bands at 341 k-points) on 16 vCPUs (AMD EPYC), summing to 37 s.", "PBEsol+U DFPT Γ-point phonons, permittivity and Born charges with their ground state (10 atoms, 168 k-points, spin-polarised): 4.0 min on 16 vCPUs (AMD EPYC).", "Together these used 16 vCPU-hours."]}}